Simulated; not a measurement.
{"formula": "La2MgNi", "space_group": "P4/mmm", "property": "Bader charges", "method": {"name": "r²SCAN, with Bader's analysis of the density", "program": "our DFT code", "known_error": "In our tests on over 100 crystals, our DFT code's and VASP's mean charges of an element differed by 0.01 e in the median, and by about 0.3 e at most, in perchlorates, where our DFT code's match a calculation with all the electrons."}, "notes": ["A Bader charge is not an oxidation state: in a salt it's usually smaller, and in an alloy it also counts how the atoms share the space.", "Our own script averages the atoms' charges, and gives any maximum of the density on a bond between two like atoms of a non-metal or metalloid to those atoms.", "Electrons between the atoms, as in an electride, count as an atom's unless the density has a maximum there."], "structure": {"cell": {"a": 3.619, "c": 8.197}, "sites": [["La", "2g", 0, 0, 0.3004], ["Mg", "1c", 0.5, 0.5, 0], ["Ni", "1d", 0.5, 0.5, 0.5]], "relaxed_in": "r²SCAN", "starting_structure": "a calculated one from the Alexandria database"}, "values": {"mean_charges_e": {"La": 0.93, "Mg": -0.42, "Ni": -1.44}, "mean_basin_volumes_Å3": {"La": 26.9, "Mg": 29.8, "Ni": 23.7}}, "ground_state": {"method": "r²SCAN", "program": "our DFT code", "energy_above_hull_meV_per_atom": 63, "magnetic_order": "none"}, "run_times": {"this_property": ["Our DFT code, r²SCAN single point with Bader charges (4 atoms, 1,960 k-points): 47 s on 4 vCPUs (Intel Xeon)."]}}